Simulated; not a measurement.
{"molecule": "Zr(NCO)(NMe2)3", "what": "How tris(dimethylamido)(isocyanato)zirconium ionises, takes up an electron and breaks into ions, in the gas", "formula": "C7H18N4OZr", "ligands": {"NCO": "isocyanato", "NMe2": "dimethylamido"}, "about": "Each species is calculated as one molecule in vacuum, in its lowest form found. Molecules are chosen to fill series, and some have never been made.", "series": ["The ions of Zr(NMe2)3X, in the gas", "The ions of Zr(NCO)X3, in the gas", "The ions of Zr(NCO)₄₋ₙ(NMe2)ₙ, in the gas", "Ions by the loss of X from Zr(NMe2)3X, in the gas", "Ions by the loss of NCO from Zr(NCO)X3, in the gas", "Ions by the loss of NMe2 from Zr(NMe2)3X, in the gas", "Ions by the loss of X from Zr(NCO)X3, in the gas"], "method": {"program": "PySCF 2.15.1, with density fitting. Our own code converges most of its orbitals, by direct minimisation, moves the atoms, and does some of its sums in a faster order.", "structures": "Relaxed in ωB97X-D3(BJ) and def2-TZVP (def2-SVP on C and H past 12 atoms), with core potentials beyond Kr, and with diffuse s and p functions for an anion. Differences of its forces gave the harmonic vibrations. Hirshfeld's charges and spins rest on spherical, spin-restricted Hartree–Fock atoms in their ground configurations, with fractional fillings.", "search": "A neutral's shapes, conformers and spins were searched with the learned potential OrbMol-v2, and then with DFT. Each ion was relaxed in its likely spins, first in def2-SVP, from the neutral's structure, from forms that the potential proposed and, with up to 8 atoms, from stretched and bent ones. NMe2⁺ also started with a hydrogen moved on to the radical's N, O or S. An ion is given in the lowest form that any start reached, even if its bonds changed. Other isomers weren't searched for, and may lie lower.", "energies": "Differences of single points on those structures, with all electrons and scalar relativity (X2C), in x2c-TZVPPall with diffuse s, p and d functions (on H, x2c-TZVPall with a diffuse s). Each electronic state is the lowest found in ωB97X-D3(BJ), and the other methods start from it. Open shells are unrestricted, and so is a singlet where that was found to lower it. The main method is ωB97M-V, whose VV10 term is added after convergence, and B2GP-PLYP is a double hybrid. Each species has the spin that is lowest in ωB97M-V, unless all three other functionals put another lower. PBE0, and r²SCAN more so, tend to spread a hole or an extra electron too widely, which makes such ions too stable. An anion counts only if it holds its electron, in ωB97M-V and at its own structure, since the energy of one that doesn't depends on the basis.", "shared_terms": "Every method's value includes the same spin–orbit shift, from two-component X2C with Boettger's screening, in a split-valence basis, with 30% exact and 70% non-collinear Slater exchange, whose spin part is scaled where a transition metal's spin would otherwise change. In tests that scaling itself lowered a state by up to 0.14 eV (2% of an ionisation energy), and which states had it isn't recorded. The shift can also miss much of a degenerate level's lowering, which matters most in small radicals of heavy metals. Adiabatic values and thresholds are for 0 K, with the same unscaled zero-point energies. Vertical ones have none. An affinity is positive where the anion lies below the neutral.", "neutrals_whose_search_was_refined_in_PBE0-D3(BJ)_in_dft": ["Zr(NCO)(NMe2)3", "Zr(NMe2)3", "NCO", "NMe2"]}, "checks_against_measurements": ["On 24 measured vertical ionisation energies of transition metals' compounds (d⁰ and d¹⁰ halides and oxides, metallocenes and two carbonyls), ωB97M-V is off by a mean of 0.22 eV (2.3%), which passes the limit of 5% that was set beforehand, as do its trends. It had no case like this one, so this counts as unchecked.", "On 23 measured adiabatic ionisation energies of transition metals' compounds (small oxides, carbonyls, Cp compounds and three monofluorides), ωB97M-V is off by a mean of 0.22 eV (2.9%), which passes the limit of 5% that was set beforehand, as do its trends. It had no case like this one, so this counts as unchecked.", "On 36 measured adiabatic electron affinities of transition metals' compounds (mostly oxides and carbonyls, with only two halides), ωB97M-V is off by a mean of 0.20 eV (9.8%), which passes the limit of 12% that was set beforehand, as do its trends. It had no case like this one, so this counts as unchecked.", "On 14 measured vertical detachment energies (two thirds of them of metal halides' closed-shell anions), ωB97M-V is off by a mean of 0.13 eV (2.7%), but that is too few to judge. It gave no value for 1 more. Its mean signed error is -2.0%, and its largest is 0.22 eV. Its differences between related molecules are 17% off, and 5 of the 5 that are clearly not zero have the right sign. The other methods' mean errors are PBE0-D3(BJ) 11.1% on 14, r²SCAN-D4 15.0% on 14, B2GP-PLYP-D3(BJ) 5.4% on 14, CCSD(T) 1.2% on 14.", "On 16 measured thresholds of dissociative ionisation (of halomethanes, three hydrides and three carbonyls), ωB97M-V is off by a mean of 0.25 eV (2.1%), which passes the limit of 3% that was set beforehand, as do its trends. It had no case like this one, so this counts as unchecked.", "Vertical affinities and the other thresholds have no check of their own."], "check_of_the_search": "120 of these molecules, of up to 25 atoms, were drawn at random and calculated again from other starts, with twice the search. Of 63 main-group ones, 59 kept their ionisation energies and adiabatic affinity within 0.05 eV (about 0.5% of an ionisation energy), and in 1 a value changed by over 0.2 eV or only one search found the ion. Of 57 with a transition metal, 54 kept their ionisation energies and adiabatic affinity within 0.05 eV (about 0.5% of an ionisation energy), and in none a value changed by over 0.2 eV or only one search found the ion.", "check_in_a_second_code": "Psi4 1.11 repeated ωB97M-V's single points for 56 small molecules drawn at random, from its own first guess and with no search for the electronic state. Of 99 adiabatic ionisation energies and affinities, 88 agree within 0.02 eV (about 0.2% of an ionisation energy, or 1% of an affinity), and 9 differ by over 0.1 eV. In 8 of those Psi4's total energies are the higher, as they would be if it stopped in a higher state. The median difference is 0.3 meV. ", "ionisation": {"vertical_ionisation_energy": {"eV": {"ωB97M-V": 8.2, "PBE0-D3(BJ)": 7.83, "r²SCAN-D4": 7.51, "B2GP-PLYP-D3(BJ)": 8.17}, "agreement": "They agree on its sign, and span 0.69 eV (8% of ωB97M-V's).", "of_which_eV": {"spin–orbit": 0.0}}, "adiabatic_ionisation_energy": {"eV": {"ωB97M-V": 7.35, "PBE0-D3(BJ)": 7.11, "r²SCAN-D4": 6.99, "B2GP-PLYP-D3(BJ)": 7.3}, "agreement": "They agree on its sign, and span 0.36 eV (5% of ωB97M-V's).", "of_which_eV": {"zero-point": -0.02, "spin–orbit": 0.0}}, "the_ion's_relaxation_from_the_neutral's_structure_in_ωB97M-V_eV": -0.83, "the_orbital_that_is_emptied_in_ωB97M-V": {"percent_on": {"N 2p": 68, "H 1s": 17, "Zr 4d": 9}, "rms_radius_Å": 1.6, "without_that_electron_it_is_a": "doublet"}}, "attachment": {"adiabatic_electron_affinity": {"eV": {"ωB97M-V": 0.04, "PBE0-D3(BJ)": 0.05, "r²SCAN-D4": 0.05, "B2GP-PLYP-D3(BJ)": -0.11}, "agreement": "They leave its sign open, as one is within 0.05 eV of zero, and span 0.16 eV.", "of_which_eV": {"zero-point": 0.14, "spin–orbit": 0.0}}, "anion's_vertical_detachment_energy": {"eV": {"ωB97M-V": 0.8, "PBE0-D3(BJ)": 0.81, "r²SCAN-D4": 0.78, "B2GP-PLYP-D3(BJ)": 0.67}, "agreement": "They agree on its sign, and span 0.14 eV (18% of ωB97M-V's).", "of_which_eV": {"spin–orbit": 0.0}}, "the_extra_electron's_orbital_in_the_relaxed_anion_in_ωB97M-V": {"percent_on": {"Zr 4d": 81, "Zr 5s": 8, "C 2p": 4}, "rms_radius_Å": 1.8, "without_that_electron_it_is_a": "singlet"}, "notes": ["At the neutral's structure, Zr(NCO)(NMe2)3⁻ isn't bound in these calculations, so no vertical affinity is given.", "With its dipole of 4.5 D in ωB97M-V, the neutral may hold an electron very weakly at its own structure, farther out than these bases reach."]}, "breaking": {"a_threshold_is": "The least energy that an electron has to bring, for two parts at rest in their lowest forms. An ion can appear later than that, since no barrier or rate of breaking is calculated, and attachment happens only at the molecule's resonances, which aren't calculated either. A negative threshold means that the step gives out energy. To break a bond into neutrals or an ion pair, an electron usually has to excite the molecule first, which can take several eV more than the energy given. Only the breaks that are listed were calculated, and another, such as one within a ligand or the loss of H2 or HX, may need less.", "breaks": [{"parts": [{"species": "Zr(NMe2)3", "name": "tris(dimethylamido)zirconium", "spins": {"Zr(NMe2)3": "doublet", "Zr(NMe2)3⁺": "singlet", "Zr(NMe2)3⁻": "singlet"}, "in_ωB97M-V_eV": {"adiabatic ionisation energy": 5.17, "adiabatic electron affinity": 0.08}}, {"species": "NCO", "name": "the neutral radical of the isocyanato ligand", "spins": {"NCO": "doublet", "NCO⁺": "triplet", "NCO⁻": "singlet"}, "in_ωB97M-V_eV": {"adiabatic ionisation energy": 11.67, "adiabatic electron affinity": 3.48}}], "thresholds": [{"bond dissociation energy at 0 K": "Zr(NCO)(NMe2)3 → Zr(NMe2)3 + NCO", "eV": {"ωB97M-V": 5.46, "PBE0-D3(BJ)": 5.38, "r²SCAN-D4": 5.3, "B2GP-PLYP-D3(BJ)": 5.66}, "agreement": "They agree on its sign, and span 0.36 eV (7% of ωB97M-V's).", "of_which_eV": {"zero-point": -0.09, "spin–orbit": 0.0}}, {"dissociative ionisation": "e⁻ + Zr(NCO)(NMe2)3 → Zr(NMe2)3⁺ + NCO + 2 e⁻", "eV": {"ωB97M-V": 10.63, "PBE0-D3(BJ)": 10.53, "r²SCAN-D4": 10.45, "B2GP-PLYP-D3(BJ)": 10.73}, "agreement": "They agree on its sign, and span 0.28 eV (3% of ωB97M-V's).", "of_which_eV": {"zero-point": -0.02, "spin–orbit": 0.0}, "dissociation_energy_of_Zr(NCO)(NMe2)3⁺_into_these_in_ωB97M-V_eV": 3.28}, {"dissociative ionisation": "e⁻ + Zr(NCO)(NMe2)3 → Zr(NMe2)3 + NCO⁺ + 2 e⁻", "eV": {"ωB97M-V": 17.13, "PBE0-D3(BJ)": 17.1, "r²SCAN-D4": 17.04, "B2GP-PLYP-D3(BJ)": 17.37}, "agreement": "They agree on its sign, and span 0.33 eV (2% of ωB97M-V's).", "of_which_eV": {"zero-point": -0.12, "spin–orbit": 0.0}, "dissociation_energy_of_Zr(NCO)(NMe2)3⁺_into_these_in_ωB97M-V_eV": 9.78}, {"dissociative attachment": "e⁻ + Zr(NCO)(NMe2)3 → Zr(NMe2)3⁻ + NCO", "eV": {"ωB97M-V": 5.38, "PBE0-D3(BJ)": 5.31, "r²SCAN-D4": 5.24, "B2GP-PLYP-D3(BJ)": 5.45}, "agreement": "They agree on its sign, and span 0.21 eV (4% of ωB97M-V's).", "of_which_eV": {"zero-point": -0.18, "spin–orbit": 0.0}, "dissociation_energy_of_Zr(NCO)(NMe2)3⁻_into_these_in_ωB97M-V_eV": 5.42}, {"dissociative attachment": "e⁻ + Zr(NCO)(NMe2)3 → Zr(NMe2)3 + NCO⁻", "eV": {"ωB97M-V": 1.98, "PBE0-D3(BJ)": 1.97, "r²SCAN-D4": 1.95, "B2GP-PLYP-D3(BJ)": 2.07}, "agreement": "They agree on its sign, and span 0.12 eV (6% of ωB97M-V's).", "of_which_eV": {"zero-point": -0.07, "spin–orbit": 0.0}, "dissociation_energy_of_Zr(NCO)(NMe2)3⁻_into_these_in_ωB97M-V_eV": 2.01}, {"ion pair": "e⁻ + Zr(NCO)(NMe2)3 → Zr(NMe2)3⁺ + NCO⁻ + e⁻", "eV": {"ωB97M-V": 7.14, "PBE0-D3(BJ)": 7.11, "r²SCAN-D4": 7.1, "B2GP-PLYP-D3(BJ)": 7.13}, "agreement": "They agree on its sign, and span 0.04 eV (1% of ωB97M-V's).", "of_which_eV": {"zero-point": 0.0, "spin–orbit": 0.0}}]}, {"parts": [{"species": "Zr(NCO)(NMe2)2", "name": "bis(dimethylamido)(isocyanato)zirconium", "spins": {"Zr(NCO)(NMe2)2": "doublet", "Zr(NCO)(NMe2)2⁺": "singlet", "Zr(NCO)(NMe2)2⁻": "singlet"}, "in_ωB97M-V_eV": {"adiabatic ionisation energy": 5.86, "adiabatic electron affinity": 0.48}}, {"species": "NMe2", "name": "dimethylaminyl radical", "spins": {"NMe2": "doublet", "NMe2⁺": "singlet", "NMe2⁻": "singlet"}, "in_ωB97M-V_eV": {"adiabatic ionisation energy, to NMe2⁺ (rearranged)": 5.76, "adiabatic electron affinity": 0.47}, "notes": ["NMe2⁺ has 1 stretched or broken C–H bond (1.97 Å) and 1 new N–H contact at a bonding distance (1.02 Å).", "In the search's def2-SVP, the lowest form with the neutral's bonds is a triplet 3.2 eV higher, which may not be a minimum."]}], "thresholds": [{"bond dissociation energy at 0 K": "Zr(NCO)(NMe2)3 → Zr(NCO)(NMe2)2 + NMe2", "eV": {"ωB97M-V": 3.86, "PBE0-D3(BJ)": 3.71, "r²SCAN-D4": 3.62, "B2GP-PLYP-D3(BJ)": 3.97}, "agreement": "They agree on its sign, and span 0.35 eV (9% of ωB97M-V's).", "of_which_eV": {"zero-point": -0.12, "spin–orbit": 0.0}}, {"dissociative ionisation": "e⁻ + Zr(NCO)(NMe2)3 → Zr(NCO)(NMe2)2⁺ + NMe2 + 2 e⁻", "eV": {"ωB97M-V": 9.72, "PBE0-D3(BJ)": 9.55, "r²SCAN-D4": 9.48, "B2GP-PLYP-D3(BJ)": 9.77}, "agreement": "They agree on its sign, and span 0.29 eV (3% of ωB97M-V's).", "of_which_eV": {"zero-point": -0.08, "spin–orbit": 0.0}, "dissociation_energy_of_Zr(NCO)(NMe2)3⁺_into_these_in_ωB97M-V_eV": 2.37}, {"dissociative ionisation": "e⁻ + Zr(NCO)(NMe2)3 → Zr(NCO)(NMe2)2 + NMe2⁺ (rearranged) + 2 e⁻", "eV": {"ωB97M-V": 9.61, "PBE0-D3(BJ)": 9.59, "r²SCAN-D4": 9.61, "B2GP-PLYP-D3(BJ)": 9.7}, "agreement": "They agree on its sign, and span 0.11 eV (1% of ωB97M-V's).", "of_which_eV": {"zero-point": 0.03, "spin–orbit": 0.0}, "dissociation_energy_of_Zr(NCO)(NMe2)3⁺_into_these_in_ωB97M-V_eV": 2.26}, {"dissociative attachment": "e⁻ + Zr(NCO)(NMe2)3 → Zr(NCO)(NMe2)2⁻ + NMe2", "eV": {"ωB97M-V": 3.38, "PBE0-D3(BJ)": 3.35, "r²SCAN-D4": 3.29, "B2GP-PLYP-D3(BJ)": 3.47}, "agreement": "They agree on its sign, and span 0.18 eV (5% of ωB97M-V's).", "of_which_eV": {"zero-point": -0.18, "spin–orbit": 0.0}, "dissociation_energy_of_Zr(NCO)(NMe2)3⁻_into_these_in_ωB97M-V_eV": 3.42}, {"dissociative attachment": "e⁻ + Zr(NCO)(NMe2)3 → Zr(NCO)(NMe2)2 + NMe2⁻", "eV": {"ωB97M-V": 3.39, "PBE0-D3(BJ)": 3.31, "r²SCAN-D4": 3.22, "B2GP-PLYP-D3(BJ)": 3.51}, "agreement": "They agree on its sign, and span 0.29 eV (9% of ωB97M-V's).", "of_which_eV": {"zero-point": -0.2, "spin–orbit": 0.0}, "dissociation_energy_of_Zr(NCO)(NMe2)3⁻_into_these_in_ωB97M-V_eV": 3.43}, {"ion pair": "e⁻ + Zr(NCO)(NMe2)3 → Zr(NCO)(NMe2)2⁻ + NMe2⁺ (rearranged) + e⁻", "eV": {"ωB97M-V": 9.14, "PBE0-D3(BJ)": 9.24, "r²SCAN-D4": 9.28, "B2GP-PLYP-D3(BJ)": 9.2}, "agreement": "They agree on its sign, and span 0.14 eV (2% of ωB97M-V's).", "of_which_eV": {"zero-point": -0.03, "spin–orbit": 0.0}}]}], "notes": ["In ωB97M-V the lowest dissociative ionisation here is e⁻ + Zr(NCO)(NMe2)3 → Zr(NCO)(NMe2)2 + NMe2⁺ (rearranged) + 2 e⁻, at 9.61 eV. Another is lower in PBE0-D3(BJ) and r²SCAN-D4.", "Of the thresholds given, the lowest whose ion keeps its own bonds is e⁻ + Zr(NCO)(NMe2)3 → Zr(NCO)(NMe2)2⁺ + NMe2 + 2 e⁻, at 9.72 eV.", "In ωB97M-V the lowest dissociative attachment here is e⁻ + Zr(NCO)(NMe2)3 → Zr(NMe2)3 + NCO⁻, at 1.98 eV. It's the lowest in the other methods too."]}, "structures": [{"species": "Zr(NCO)(NMe2)3", "spin": "singlet", "in_ωB97X-D3(BJ)": {"parts": [{"part": "Zr", "count": 1, "Hirshfeld_charge_e": 0.7}, {"part": "NCO", "count": 1, "distances_Å": {"Zr–N": 2.112}, "Hirshfeld_charge_e": -0.38}, {"part": "NMe2", "count": 3, "distances_Å": {"Zr–N": 2.02}, "Hirshfeld_charge_e": -0.11}], "angles_degrees": {"N–Zr–N": [109, 110]}, "zero_point_energy_eV": 7.05, "atoms_Å": "Zr 0.000 0.000 0.000; O -3.926 0.967 1.948; C -2.894 0.717 1.434; N -1.847 0.463 0.914; C 1.544 0.988 2.221; N 1.435 -0.210 1.407; C 2.310 -1.283 1.819; H 1.299 0.797 3.282; H 2.558 1.431 2.176; H 0.838 1.765 1.866; H 2.167 -2.160 1.170; H 3.376 -0.988 1.757; H 2.114 -1.595 2.864; C -0.606 -2.810 -0.181; N -0.156 -1.727 -1.037; C 0.013 -2.104 -2.422; H -0.733 -2.455 0.862; H -1.585 -3.216 -0.499; H 0.119 -3.646 -0.150; H -0.931 -2.480 -2.863; H 0.344 -1.236 -3.013; H 0.773 -2.900 -2.538; C -0.489 1.708 -2.268; N 0.540 1.476 -1.269; C 1.668 2.374 -1.368; H -0.110 1.560 -3.298; H -1.331 1.001 -2.131; H -0.915 2.727 -2.202; H 2.401 2.151 -0.578; H 1.361 3.433 -1.262; H 2.184 2.276 -2.343"}}, {"species": "Zr(NCO)(NMe2)3⁺", "spin": "doublet", "⟨S²⟩_in_ωB97M-V": 0.76, "starts_relaxed": {"by the learned potential": 36, "by DFT": 3}, "in_ωB97X-D3(BJ)": {"parts": [{"part": "Zr", "count": 1, "Hirshfeld_charge_e": 0.8, "Hirshfeld_spin": -0.02}, {"part": "NCO", "count": 1, "distances_Å": {"Zr–N": 2.046}, "Hirshfeld_charge_e": -0.25, "Hirshfeld_spin": 0.0}, {"part": "NMe2", "count": 1, "distances_Å": {"Zr–N": 2.233}, "Hirshfeld_charge_e": 0.4, "Hirshfeld_spin": 0.91}, {"part": "NMe2", "count": 1, "distances_Å": {"Zr–N": 1.989}, "Hirshfeld_charge_e": 0.04, "Hirshfeld_spin": 0.1}, {"part": "NMe2", "count": 1, "distances_Å": {"Zr–N": 1.988}, "Hirshfeld_charge_e": 0.01, "Hirshfeld_spin": 0.02}], "angles_degrees": {"N–Zr–N": [96, 102, 104, 115, 116, 118]}, "zero_point_energy_eV": 7.033, "atoms_Å": "Zr 0.000 0.000 0.000; O 3.801 -1.505 -1.661; C 2.824 -1.076 -1.198; N 1.814 -0.623 -0.711; C -0.604 0.687 3.129; N 0.411 0.597 2.112; C 1.732 1.014 2.516; H -1.579 0.365 2.740; H -0.672 1.724 3.505; H -0.329 0.047 3.988; H 2.440 0.942 1.679; H 2.086 0.376 3.347; H 1.701 2.052 2.893; C -1.876 2.380 -0.307; N -0.576 1.802 -0.615; C 0.283 2.668 -1.418; H -2.460 1.704 0.340; H -2.463 2.561 -1.224; H -1.764 3.341 0.226; H -0.185 2.894 -2.391; H 0.477 3.623 -0.899; H 1.250 2.178 -1.613; C -0.882 -2.712 0.324; N -1.434 -1.359 0.222; C -2.888 -1.328 0.272; H 0.223 -2.688 0.285; H -1.223 -3.352 -0.507; H -1.171 -3.190 1.276; H -3.323 -1.927 -0.547; H -3.259 -1.739 1.227; H -3.261 -0.299 0.169"}}, {"species": "Zr(NCO)(NMe2)3⁻", "spin": "doublet", "⟨S²⟩_in_ωB97M-V": 0.75, "starts_relaxed": {"by the learned potential": 36, "by DFT": 3}, "in_ωB97X-D3(BJ)": {"parts": [{"part": "Zr", "count": 1, "Hirshfeld_charge_e": 0.56, "Hirshfeld_spin": 0.76}, {"part": "NCO", "count": 1, "distances_Å": {"Zr–N": 2.194}, "Hirshfeld_charge_e": -0.53, "Hirshfeld_spin": 0.05}, {"part": "NMe2", "count": 2, "distances_Å": {"Zr–N": 2.104}, "Hirshfeld_charge_e": -0.34, "Hirshfeld_spin": 0.06}, {"part": "NMe2", "count": 1, "distances_Å": {"Zr–N": 2.118}, "Hirshfeld_charge_e": -0.36, "Hirshfeld_spin": 0.06}], "angles_degrees": {"N–Zr–N": [98, 102, 103, 104, 126]}, "zero_point_energy_eV": 6.912, "atoms_Å": "Zr 0.000 0.000 0.000; O 3.181 -3.228 0.649; C 2.368 -2.361 0.485; N 1.572 -1.495 0.327; C -1.441 -0.142 2.715; N -1.532 -0.550 1.333; C -2.699 -1.350 1.085; H -1.376 -1.004 3.417; H -2.320 0.466 3.036; H -0.545 0.484 2.872; H -2.741 -1.646 0.023; H -3.647 -0.808 1.315; H -2.719 -2.286 1.691; C 1.257 2.885 0.754; N 0.115 2.057 0.493; C -1.101 2.824 0.396; H 1.425 3.657 -0.035; H 2.171 2.269 0.813; H 1.174 3.443 1.718; H -1.340 3.372 1.338; H -1.960 2.161 0.188; H -1.070 3.589 -0.416; C 1.073 0.566 -2.648; N -0.146 0.036 -2.090; C -1.148 -0.221 -3.082; H 1.575 -0.138 -3.350; H 1.808 0.777 -1.844; H 0.921 1.526 -3.194; H -1.431 0.692 -3.656; H -0.826 -0.977 -3.836; H -2.065 -0.606 -2.604"}}], "run_times": ["ωB97X-D3(BJ) relaxations of a neutral species, with its vibrations, and its single points in four functionals and with spin–orbit coupling, and its ions at that structure, its Hartree–Fock orbitals and its dipole in small fields, in PySCF, 3 runs (22 to 31 atoms): 1,554 to 3,102 s each on 16 vCPUs (AMD EPYC, Intel Xeon).", "search over the ions' shapes, conformers and spins, with the learned potential OrbMol-v2, 5 runs (3 to 31 atoms): 12 to 286 s each on 4 vCPUs (AMD EPYC).", "ωB97X-D3(BJ) relaxations of a cation, with its vibrations, and its single points in four functionals and with spin–orbit coupling, in PySCF, 3 runs (22 to 31 atoms): 861 to 3,254 s each on 16 vCPUs (AMD EPYC).", "ωB97X-D3(BJ) relaxations of an anion, with its vibrations, and its single points in four functionals and with spin–orbit coupling, in PySCF, 3 runs (22 to 31 atoms): 1,470 to 5,398 s each on 16 vCPUs (AMD EPYC).", "ωB97X-D3(BJ) relaxations of a neutral species, with its vibrations, and its single points in four functionals and with spin–orbit coupling, and its ions at that structure, its Hartree–Fock orbitals and its dipole in small fields, in PySCF, 2 runs (3 to 9 atoms): 92 to 333 s each on 4 vCPUs (AMD EPYC).", "ωB97X-D3(BJ) relaxations of a cation, with its vibrations, and its single points in four functionals and with spin–orbit coupling, in PySCF, 2 runs (3 to 9 atoms): 102 to 185 s each on 4 vCPUs (AMD EPYC, Intel Xeon).", "ωB97X-D3(BJ) relaxations of an anion, with its vibrations, and its single points in four functionals and with spin–orbit coupling, in PySCF, 2 runs (3 to 9 atoms): 67 to 236 s each on 4 vCPUs (AMD EPYC).", "search over shapes, conformers and spins, with the learned potential OrbMol-v2 (22 atoms): 87 s on 4 vCPUs (AMD EPYC)."]}